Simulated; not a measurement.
{"material": "amorphous Hf₇₄Ge₂₆ oxide", "nominal_atomic_percent": {"Ge": 8.67, "Hf": 24.67, "O": 66.67}, "how_its_cells_were_made": "The learned potential PET-MAD-S 1.6 cooled 6 melts of about 102 atoms (starting temperature 4100 to 4500 K) at 91 to 99 K/ps, with its pressure corrected to DFT's, to 45% of their starting temperature, and then to 300 K in a few ps. VASP, in r²SCAN+rVV10 without spin, then relaxed each glass's atoms and volume at 0 K. Springs kept the hot anions from pairing. So fast a quench leaves more disorder than a real glass has, and the composition may really crystallise or unmix.", "cell": "Number 3 of 6. One cell's values scatter about the glass's.", "atoms_in_the_cell": {"Ge": 8, "Hf": 25, "O": 66}, "structure": {"method": "A learned potential's quench, last relaxed in r²SCAN+rVV10 by our DFT code.", "cubic_cell_side_angstrom": 10.879, "positions_angstrom": {"Ge": [[6.04, 3.01, 8.26], [2.04, 7.86, 5.25], [3.91, 10.79, 4.38], [10.8, 5.55, 5.77], [5.93, 6.29, 4.4], [5.16, 0.61, 7.01], [9.65, 8.33, 4.96], [10.72, 2.77, 3.78]], "Hf": [[0.0, 2.4, 7.65], [6.84, 9.32, 5.17], [7.03, 2.14, 0.46], [9.46, 0.13, 10.18], [9.8, 3.8, 0.49], [5.63, 5.92, 1.46], [8.35, 0.45, 2.98], [1.97, 0.69, 1.46], [0.34, 5.85, 2.46], [3.85, 8.58, 2.31], [0.53, 0.14, 5.05], [3.56, 6.17, 9.73], [3.39, 4.76, 6.73], [0.85, 8.75, 10.85], [0.41, 5.65, 9.08], [5.35, 7.95, 7.76], [4.03, 9.92, 10.07], [2.16, 3.83, 1.04], [3.63, 3.88, 3.62], [7.42, 5.61, 9.55], [9.16, 8.02, 8.18], [8.7, 7.44, 2.17], [1.26, 9.29, 7.72], [6.97, 9.28, 0.09], [3.29, 2.24, 9.5]], "O": [[0.5, 0.16, 7.07], [6.75, 1.33, 2.15], [5.13, 9.39, 0.93], [7.4, 0.38, 10.52], [8.32, 9.57, 1.67], [10.63, 9.37, 9.15], [2.34, 7.99, 3.57], [2.43, 10.43, 5.2], [5.0, 9.42, 4.07], [4.61, 1.15, 5.4], [3.91, 8.03, 9.18], [2.91, 2.47, 2.38], [10.41, 3.75, 9.46], [3.59, 0.82, 0.08], [5.03, 4.22, 2.15], [10.36, 7.25, 3.65], [0.25, 7.38, 7.86], [6.06, 7.4, 5.75], [8.63, 9.02, 6.41], [3.88, 6.86, 0.91], [3.39, 10.74, 2.73], [0.24, 3.54, 2.15], [7.13, 5.91, 3.16], [9.38, 5.48, 1.77], [7.78, 4.12, 0.13], [0.51, 8.78, 5.62], [2.15, 9.86, 9.34], [3.37, 4.11, 10.4], [0.01, 2.15, 5.52], [7.28, 7.22, 0.67], [0.68, 5.11, 0.37], [1.82, 2.36, 8.22], [1.64, 6.14, 5.6], [5.62, 9.81, 6.73], [10.6, 7.68, 1.23], [9.51, 6.72, 5.97], [7.17, 7.23, 8.31], [4.09, 0.54, 8.39], [4.95, 7.04, 3.11], [0.81, 1.2, 3.27], [0.22, 10.69, 0.6], [5.59, 2.51, 9.9], [7.21, 4.25, 8.13], [9.13, 1.88, 0.62], [2.25, 5.22, 8.32], [2.31, 5.09, 2.74], [5.56, 5.67, 10.28], [9.86, 10.07, 4.15], [2.93, 8.29, 6.7], [2.49, 9.37, 0.93], [9.62, 1.29, 8.69], [8.44, 9.19, 9.65], [4.6, 6.06, 7.78], [9.33, 6.34, 9.43], [4.36, 3.28, 7.76], [10.7, 4.61, 4.26], [2.7, 3.55, 5.32], [10.78, 4.52, 7.16], [9.12, 2.19, 3.46], [8.05, 8.21, 3.98], [1.65, 7.05, 10.08], [6.55, 1.61, 7.34], [4.8, 5.05, 5.02], [7.29, 0.18, 4.55], [1.57, 2.21, 0.08], [5.83, 9.42, 9.26]]}}, "density": {"method": "The volume that VASP's r²SCAN+rVV10 gave after the learned potential's quench.", "known_error": "It was 4% from the measured density (root mean square) in 45 oxide glasses and dense films.", "g_per_cm3": 7.87}, "thermal_conductivity": {"method": "Calculated by the harmonic theory of Allen and Feldman, in r²SCAN+rVV10 without spin, by our plane-wave PAW DFT code. That relaxed the cell's atoms again at its volume, to 0.003 eV/Å, and found its force constants by perturbation theory, at 500 eV and Γ. They were interpolated to 4×4×4 wavevectors, with the long-ranged forces of the Born charges. A mode's diffusivity sums its couplings to the others by the heat flux, and we gave that sum's delta function a Gaussian's standard deviation of 1.1 meV, which is four spacings of the lower half of the modes. The modes have Bose–Einstein statistics, and the structure is frozen at every temperature. Anharmonicity, the long free paths of sound waves, any electrons' heat and a film's interfaces are left out.", "known_error": "It usually reads low, and it failed its check on films. For about 55 bulk oxide glasses at room temperature, it gave a median 0.8 of the measured value, and 0.65 to 1.1 for eight in ten. About a quarter of those were measured as diffusivities, which we multiplied by our own heat capacities. For 19 oxide and nitride films the median was 0.8 too, but that range was 0.5 to 1.6, and it predicted the changes between one laboratory's films no better than assuming none. In–Zn and In–Ga–Zn oxides read 0.45 to 0.75, and no oxide of Hf or Zr could be checked. Other temperatures are nearly unchecked, and the cold values can be much lower still, as Si₃N₄'s was at 100 K.", "at_300_k_w_per_m_k": 0.691, "along_x_y_and_z_at_300_k_w_per_m_k": [0.665, 0.687, 0.722], "by_temperature_w_per_m_k": {"100 K": 0.344, "150 K": 0.47, "200 K": 0.567, "250 K": 0.639, "300 K": 0.691, "400 K": 0.758, "500 K": 0.796, "600 K": 0.82}}, "dielectric_response": {"method": "Perturbation theory in r²SCAN+rVV10 by our DFT code, on a shifted 2×2×2 mesh, with the ions' part from the harmonic modes at Γ. One soft mode can dominate that part in a cell.", "known_error": "These weren't themselves checked against measurements. In 356 oxide cells both constants were a median 2% above those of a method in VASP, whose static constant erred by about 25% against measured oxides. That one was 1.6 to 1.8 times too high for five of nine films with much La or Zr, and only 0.4 to 0.6 of the four highest measured constants, those of Nb₂O₅, SrTa₂O₆, LaLuO₃ and a bismuth borate.", "electronic_dielectric_constant": 3.92, "static_dielectric_constant": 14.8, "mean_born_charges_e": {"Ge": 3.63, "Hf": 4.88, "O": -2.29}}, "run_times": ["r²SCAN+rVV10 relaxation, perturbation theory with a field and Allen–Feldman sums in our DFT code (99 atoms): 817 s on 16 vCPUs (AMD EPYC)."]}